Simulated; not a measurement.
{"formula": "CmH2At", "space_group": "R-3m", "property": "relaxed structure and formation energy", "method": {"name": "r²SCAN+rVV10", "program": "dft", "known_error": "On compounds of Pa to Cm in our tests, with or without rVV10, it missed over 50 measured formation enthalpies by 0.07 to 0.08 eV per atom and 147 volumes by 2.2% on average."}, "notes": ["DFT took every step of the relaxation. No distortion of lower symmetry was looked for, except any that an order of spins or orbitals brings, so the crystal may be unstable against one.", "The values with spin–orbit coupling rest on a further run, with no atom moved and the spins started along c. All the others leave it out. With Pa to Cm we haven't tested the coupling's effect on the formation energy against measurement, and it can differ much between functionals and between programs.", "The hull is built from a list of measured and predicted phases of these elements, in the same method. Most of those were relaxed by a learned potential and then loosely by DFT, which in a few left the potential's cell as it was.", "The density takes Cm's mass number as 247.", "The formation energy leaves out zero-point energy, which matters with so much hydrogen.", "A label such as H1 counts that element's sites, in the structure's order.", "Our list of phases has no other structure of this formula, so none was compared.", "Nearly all the compounds of At and Cm from which the hull is built are copies of like elements' compounds, so a missing competing phase is likelier than usual.", "Spin–orbit coupling, left out unless a result names it, is strong in At. In our r²SCAN tests it raised four astatides' formation energies by 0.2 eV per At atom, lowered KAtF₄'s by as much, and narrowed the astatides' gaps by up to 0.9 eV.", "Its gap is called direct or indirect in the zone of the magnetic cell, which is twice as large as the crystal's primitive cell and folds its bands.", "The gap in r²SCAN+rVV10 is typically 20 to 30% too narrow, by our tests.", "With spin–orbit coupling a gap in r²SCAN+rVV10 is usually too narrow, so it needn't be nearer the real one than the gap without.", "r²SCAN+rVV10 can choose the wrong magnetic order, or give one to a crystal that really has none."], "structure": {"cell": {"a": 3.964, "c": 34.158}, "sites": [["Cm", "6c", 0, 0, 0.1197], ["H", "6c", 0, 0, 0.1863], ["H", "6c", 0, 0, 0.4573], ["At", "6c", 0, 0, 0.281]], "relaxed_in": "r²SCAN+rVV10", "before_relaxation": {"source": "a guess, made by putting other elements into another crystal's structure, with its cell estimated from like compounds, by learned potentials and a fit to DFT's volumes", "space_group": "R-3m", "cell": {"a": 3.99, "c": 33.673}, "sites": [["Cm", "6c", 0, 0, 0.1182], ["H", "6c", 0, 0, 0.1868], ["H", "6c", 0, 0, 0.4565], ["At", "6c", 0, 0, 0.2795]]}}, "values": {"formation_energy_eV_per_atom": -0.872, "energy_above_hull_meV_per_atom": 3, "band_gap_eV": 1.86, "gap_is_direct": false, "least_direct_gap_eV": 2.04, "density_g_per_cm3": 9.84, "volume_Å3_per_atom": 19.37, "magnetic_order": "antiferromagnetic", "kind_of_order_is_decided_in_this_method": true, "net_moment_μB_per_formula_unit": 0.0, "formation_energy_with_spin_orbit_eV_per_atom": -0.815, "band_gap_with_spin_orbit_eV": 1.42, "dimensions_of_bonding": 2, "is_polar": false, "nearest_neighbours_Å": {"Cm–H": 2.28, "H–At": 3.23}, "neighbours": {"Cm": "7 H (1 at 2.28, 3 at 2.29 and 3 at 2.47 Å) and 3 At at 3.24 Å", "H1": "4 Cm (1 at 2.28 and 3 at 2.47 Å)", "H2": "3 Cm at 2.29 Å", "At": "1 H at 3.23 Å and 3 Cm at 3.24 Å"}, "shortest_distances_of_other_pairs_Å": {"Cm–Cm": 3.94}, "lowest_mixture_of_other_formulas": [{"formula": "CmHAt2", "space_group": "R3m", "share_of_atoms": 0.5, "formation_energy_eV_per_atom": -1.124, "structure_is_by_analogy": true}, {"formula": "CmH3", "space_group": "P-3c1", "share_of_atoms": 0.5, "formation_energy_eV_per_atom": -0.627, "structure_is_by_analogy": true}], "energy_above_that_mixture_meV_per_atom": 3}, "notes_on_the_results": {"notes": ["Through its 7 H, Cm shares edges with 9 Cm. That count leaves out At.", "The strongest bonds, judged by their lengths, form layers, and the shortest contact between those is At–At at 4.25 Å.", "The formation energy is relative to antiferromagnetic distorted double hcp Cm, H₂ molecules and solid At₂ (a calculated form, as the solid has never been made).", "The relaxed crystal is itself among the listed phases, one built by analogy with a form of NdH₂I.", "Astatine and curium have no stable isotopes, so this crystal is radioactive."]}, "run_times": {"relaxation_and_ground_state": ["r²SCAN+rVV10 single point, 7 runs (spin-polarised): from 13 s (8 atoms, 98 k-points, light settings) to 35 s (8 atoms, 128 k-points, light settings) on 4 vCPUs, summing to 3.2 min.", "r²SCAN+rVV10 single point, 5 runs (spin-polarised): from 11 s to 35 s (both of those: 16 atoms, 50 k-points, light settings) on 16 vCPUs (Intel Xeon), summing to 1.7 min.", "r²SCAN+rVV10 relaxation, 4 runs (spin-polarised): from 39 s (8 atoms, 338 k-points, 4 steps) to 5.9 min (16 atoms, 196 k-points, 4 steps) on 16 vCPUs (Intel Xeon), summing to 10 min.", "r²SCAN+rVV10 single point with band energies, 5 runs (16 atoms, spin-polarised): from 19 s (25 k-points, bands at 14 k-points) to 3.3 min (196 k-points, bands at 47 k-points) on 16 vCPUs (Intel Xeon), summing to 5.6 min.", "r²SCAN+rVV10+SOC single point with band energies, 2 runs (16 atoms, 25 k-points): 2.8 min (bands at 14 k-points) and 18 min (with a search for the band edges over many further k-points) on 16 vCPUs (Intel Xeon).", "Together these used 10 vCPU-hours."]}}